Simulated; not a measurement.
{"fragment": "cyclo[CH(SiCl3)CHCHCHCH]", "formula": "SiC5H5Cl3", "face": "CoSi₂(110)", "about": "Part of a network of reactions for the thermal atomic layer deposition of CoSi2 on itself. The slab was cut from the crystal at rev-vdW-DF2's lattice (a = 5.349 Å), and is 7.6 Å thick, with its lowest 60% of atoms held and Co and Si outermost. In rev-vdW-DF2 its surface energy is 16% above that of the lowest face that was tried, (111), at chemical potentials midway between those of the film's equilibria with its two neighbouring solids. In rev-vdW-DF2's tests of this slab with Cl, CO and an adatom, a finer k-mesh than the energies' moved an energy of adsorption by up to 0.03 eV (1.8%), a wider cell (where the site was the same) by 0.02 eV (1.3%), and more held layers by 0.03 eV (1.8%), where the percentages are of those energies' mean size.", "method": "Plane-wave PAW DFT. rev-vdW-DF2 made the structures and vibrations, from starts that learned potentials proposed, and r²SCAN+rVV10, optB88-vdW and RPBE are single points on those structures. optB88-vdW is close kin to rev-vdW-DF2, so their agreement shows little, and RPBE has no dispersion, so it binds large fragments too weakly. A star marks what is adsorbed. Each fragment is alone in its cell on a clean face, where a film that grows is crowded and rough. Energies are electronic, with no zero-point energy unless they say so. The slab is Co30Si60, with its lowest 54 atoms held, in a cell of 1.21 nm² by 25 Å, with a dipole correction. Its k-mesh is 2×2 shifted for structures and 3×3 shifted for energies, which are extrapolated from a Gaussian smearing of 0.2 eV. Each energy had a search for lower electronic states. rev-vdW-DF2's also tested for a magnet, and the other methods have spin only where it found one. Free molecules and solids were relaxed in rev-vdW-DF2 too, in cells and meshes of their own, and each method has one cutoff for them and the slab. Atoms count as bonded within 1.22 times the sum of their covalent radii plus 0.1 Å, and hollows of different stacking aren't told apart. Wavenumbers are with the slab held still, so by the reduced mass the stretch of a bond to one of its atoms is too low, by up to about half where that atom is much the lighter.", "search": "The learned potential PET-MAD relaxed 112 starts, which were made by bringing the free molecule down onto the face, so a form that lies behind a barrier isn't among them. It then tried 96 changes to the lowest. Another learned potential relaxed 144 more starts. DFT relaxed 5 of the proposed structures.", "known_errors": ["Against 9 binding energies of H, O and small molecules on Ru, Rh and Ir, derived from measurements, the mean absolute error was 0.33 eV (29% of the mean size) in rev-vdW-DF2, 0.49 (43%) in r²SCAN+rVV10, 0.33 (29%) in optB88-vdW and 0.29 (25%) in RPBE. In rev-vdW-DF2, all of them were too strong. RPBE's error is mostly that of NH₃ and two alkanes, which it binds too weakly or not at all. In rev-vdW-DF2, 7 differences between them of over 0.2 eV (0.61 on average) were 25% off, and 100% had the right sign. So rev-vdW-DF2 missed our pass mark (0.2 eV and 25%, with differences under 50% off and 85% right in sign). Trends between faces are barely tested. No measured case had a halogen, a precursor or a large ligand, or was on Mo or a compound.", "A random 75 early fragments were searched again, about three times as hard and from another seed. In rev-vdW-DF2 that found a state over 0.1 eV lower (3% of a mean formation energy) in 6 of them, by at most 0.8 eV. The larger ones among them had had about 50 to 65 starts on PET-MAD, where later ones have 112."], "adsorption_energy_eV": {"reaction": "cyclo[CH(SiCl3)CHCHCHCH](g) → cyclo[CH(SiCl3)CHCHCHCH]*", "rev-vdW-DF2": -1.56, "r²SCAN+rVV10": -1.81, "optB88-vdW": -1.56, "RPBE": 0.01, "range": "1.82 eV, 147% of their mean size (0.25 eV without RPBE)", "signs": "too near zero to tell"}, "formation_energy_eV": {"reaction": "3 HCl(g) + SiH4(g) + 5 CH4(g) → cyclo[CH(SiCl3)CHCHCHCH]* + 11 H2(g)", "rev-vdW-DF2": 1.88, "r²SCAN+rVV10": 2.27, "optB88-vdW": 1.76, "RPBE": 4.52, "range": "2.76 eV, 106% of their mean size (0.51 eV without RPBE)", "signs": "agree"}, "desorption": {"about": "Whole, by detailed balance with an ideal gas, assuming that every collision sticks with no barrier, on 15 sites a nm². It may react sooner. The adsorbate's atoms vibrate harmonically on a rigid slab, with imaginary modes and those under 50 cm⁻¹ raised to that, which understates the entropy of what is loosely bound.", "°C": [200, 300, 400], "rev-vdW-DF2_zero_point_change_on_adsorbing_eV": 0.03, "free_energy_of_adsorption_at_10_Pa_eV": {"rev-vdW-DF2": [-0.02, 0.3, 0.61], "r²SCAN+rVV10": [-0.27, 0.05, 0.37], "optB88-vdW": [-0.02, 0.3, 0.61]}, "log10_rate_constant_per_s": {"rev-vdW-DF2": [3.6, 6.3, 8.3], "r²SCAN+rVV10": [0.9, 4.2, 6.4], "optB88-vdW": [3.6, 6.3, 8.3], "range": [2.7, 2.1, 1.9]}, "unbound_at_this_structure_or_too_weakly_bound_for_a_rate_in": ["RPBE"]}, "in_rev-vdW-DF2": {"bonded": "C to 1 Si (×2); C to 1 Co (×2)", "bonds_to_the_slab_Å": {"C7–Si(s)": [1.98], "C9–Co(s)": [2.12], "C11–Co(s)": [2.12], "C13–Si(s)": [1.98]}, "own_bonds_Å": {"Cl1–Si2": 2.05, "Si2–Cl3": 2.05, "Si2–Cl4": 2.05, "Si2–C5": 1.87, "C5–C7": 1.55, "C7–C9": 1.51, "C9–C11": 1.4, "C5–C13": 1.55, "C11–C13": 1.51}, "bader_charge_e": -1.2, "bader_charges_e": {"Cl1": -0.74, "Si2": 2.8, "Cl3": -0.73, "Cl4": -0.74, "C5": -0.69, "C7": -0.54, "C9": -0.12, "C11": -0.12, "C13": -0.54}, "work_function_eV": {"clean": 5.09, "with_it": 4.83}, "d_band_centre_of_the_bonded_atoms_when_clean_eV": -1.17, "largest_move_of_a_slab_atom_Å": 0.31, "wavenumbers_cm-1": "26 28 33 88 91 101 161 171 202 203 266 283 307 433 445 550 563 563 613 715 731 751 812 877 895 921 933 986 1015 1065 1079 1129 1161 1200 1230 1279 1404 2812 2937 2939 3082 3097", "poses_and_their_eV_above_it_on_the_structures_mesh": [["C to 1 Si (×2); C to 1 Co (×2)", 0.0], ["C to 1 Si (×2); C to 1 Co (×2)", 0.04], ["C to 1 Co (×2); C to 1 Co and 1 Si (×2)", 0.36], ["C to 1 Co; C to 1 Co and 1 Si (×2); C to 1 Si", 0.39]], "structure_Å": "Cl1 0.00 0.00 3.79; Si2 1.67 -1.18 3.65; Cl3 2.94 -0.74 5.20; Cl4 1.10 -3.15 3.79; C5 2.51 -0.89 2.00; H6 1.73 -1.16 1.27; C7 2.95 0.60 1.86; H8 2.42 1.28 2.55; C9 4.44 0.53 2.09; H10 5.00 1.36 2.52; C11 4.91 -0.79 2.09; H12 5.86 -1.08 2.52; C13 3.78 -1.77 1.86; H14 3.80 -2.64 2.55; Si(s) 2.92 1.36 0.04; Co(s) 4.98 -0.02 0.11; Si(s) 4.25 -2.38 0.04"}, "run_times": ["a search for a fragment's poses with the learned potential PET-MAD (104 atoms): 1,424 s on 16 vCPUs (Intel Xeon).", "relaxations with a learned potential, and not DFT (104 atoms): 24 s on one shared H100.", "rev-vdW-DF2 relaxation of a slab, 6 runs (90 to 104 atoms): 25 to 367 s each on 16 vCPUs (AMD EPYC, Intel Xeon).", "rev-vdW-DF2 single point on a slab, with a search for lower electronic states, 3 runs (90 to 104 atoms): 59 to 906 s each on 16 vCPUs (AMD EPYC, Intel Xeon).", "r²SCAN+rVV10 single point on a slab, with a search for lower electronic states, 2 runs (90 to 104 atoms): 132 to 153 s each on 16 vCPUs (AMD EPYC).", "optB88-vdW single point on a slab, with a search for lower electronic states, 2 runs (90 to 104 atoms): 154 to 195 s each on 16 vCPUs (Intel Xeon).", "RPBE single point on a slab, with a search for lower electronic states, 2 runs (90 to 104 atoms): 34 to 38 s each on 16 vCPUs (AMD EPYC).", "rev-vdW-DF2 force constants of an adsorbate by finite differences in the DFT code, 3 runs (104 atoms): 463 to 1,195 s each on 16 vCPUs (AMD EPYC, Intel Xeon)."]}